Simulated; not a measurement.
{"formula": "La3Co3Au", "space_group": "P2_1/m", "property": "Bader charges", "method": {"name": "r²SCAN, with Bader's analysis of the density", "program": "our DFT code", "known_error": "In our tests on over 100 crystals, our DFT code's and VASP's mean charges of an element differed by 0.01 e in the median, and by about 0.3 e at most, in perchlorates, where our DFT code's match a calculation with all the electrons."}, "notes": ["Sites are numbered by element in the order of the structure's list, and are given only where an element's atoms differ by 0.05 e or more.", "A Bader charge is not an oxidation state: in a salt it's usually smaller, and in an alloy it also counts how the atoms share the space.", "Our own script averages the atoms' charges, and gives any maximum of the density on a bond between two like atoms of a non-metal or metalloid to those atoms.", "Electrons between the atoms, as in an electride, count as an atom's unless the density has a maximum there.", "The values leave out spin–orbit coupling.", "The remaining notes are on the crystal's structure and ground state.", "r²SCAN puts the magnetic metals Cr, Fe and Co too low in energy beside many of their compounds, so one that has been made can seem unstable, most of all where that element is among its competing phases.", "r²SCAN can give a metal moments that are too large, or that the real one lacks, and can choose the wrong order."], "caution": "The crystal's structure or ground state is in some doubt; see the notes after the results.", "values": {"mean_charges_e": {"La": 1.16, "Co": -0.6, "Au": -1.68}, "charges_of_unlike_sites_e": {"La1": 1.05, "La2": 1.15, "La3": 1.28}, "mean_basin_volumes_Å3": {"La": 27.0, "Co": 16.7, "Au": 37.1}}, "structure": {"cell": {"a": 9.468, "b": 3.846, "c": 10.159, "beta": 114.54}, "sites": [["La", "2e", 0.0948, 0.25, 0.4002], ["La", "2e", 0.6301, 0.25, 0.2035], ["La", "2e", 0.7878, 0.25, 0.8781], ["Co", "2e", 0.3846, 0.25, 0.3504], ["Co", "2e", 0.4552, 0.25, 0.6215], ["Co", "2e", 0.6579, 0.25, 0.5242], ["Au", "2e", 0.1307, 0.25, 0.8498]], "relaxed_in": "r²SCAN", "starting_structure": "a calculated one from the Alexandria database"}, "ground_state": {"method": "r²SCAN", "program": "our DFT code", "energy_above_hull_meV_per_atom": 117, "magnetic_order": "antiferromagnetic"}, "notes_on_the_results": {"notes": ["The remaining notes are on the crystal's structure and ground state.", "The crystal's relaxation began in space group P6_3/m with 14 atoms in the primitive cell, and didn't keep that symmetry.", "Against the structure on which the magnetic orders were first compared, the lowest one's relaxation strains the crystal by up to 7.7% and shifts atoms by up to 0.47 Å."]}, "run_times": {"this_property": ["Our DFT code, r²SCAN single point with Bader charges (28 atoms, 234 k-points, spin-polarised): 19 min on 16 vCPUs (Intel Xeon)."]}}